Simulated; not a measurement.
{"formula": "Ba4Mn3HfO12", "space_group": "R-3m", "property": "phonon spectrum", "method": {"name": "harmonic phonons by finite displacements in r²SCAN+U", "program": "The DFT code for the forces and phonopy 4.13 for the interpolation, with our own scripts for the force constants and sums", "known_error": "In our tests of r²SCAN on magnetic insulators, mostly with a U, the highest optical frequency at Γ, without any longitudinal shift, was typically 1% from the measured one and at worst 35% (17 crystals), and the entropy, which lacks the spins' part, up to 22% too low (4)."}, "notes": ["The force constants are from frozen waves at 4 distinct wavevectors, on a superlattice that is at least 11 Å across.", "The LO–TO splitting is from Born charges and ε∞ found by perturbation theory with PBEsol+U, on the crystal as relaxed in PBEsol+U, with a U of 3.9 eV on Mn, so the longitudinal modes and the highest frequency are less sure than the rest.", "The sums over the modes are given whether or not the crystal survives to each temperature, and leave out anharmonicity, thermal expansion and the spins' part.", "An instability between the calculated wavevectors could be missed, as could a weak one to a uniform strain.", "The Debye temperature is that of a Debye spectrum with the same mean frequency, and can lie far from the usual one, which rests on the sound waves.", "The dispersion's lines are in the reciprocal axes of the conventional cell, and run from Γ up to the wave that doubles the primitive cell. A point with * is interpolated, which is least sure for the lowest branches, and can make a real mode imaginary. At ζ = 0 the longitudinal modes have their shift for that direction.", "Wavevectors q are in the reciprocal axes of the conventional cell.", "The values leave out spin–orbit coupling.", "The remaining notes are on the crystal's structure and ground state.", "In our tests on oxides, the gap in r²SCAN with a U missed measured ones by 0.5 eV on average, and was about as often too wide as too narrow.", "r²SCAN+U can choose the wrong magnetic order, or give one to a crystal that really has none."], "structure": {"cell": {"a": 5.732, "c": 28.128}, "sites": [["Ba", "6c", 0, 0, 0.2145], ["Ba", "6c", 0, 0, 0.3708], ["Mn", "3a", 0, 0, 0], ["Mn", "6c", 0, 0, 0.0889], ["Hf", "3b", 0, 0, 0.5], ["O", "18h", 0.1466, 0.8534, 0.9568], ["O", "18h", 0.1614, 0.8386, 0.1247]], "relaxed_in": "r²SCAN+U (U = 1.7 eV on Mn)", "starting_structure": "a guess, made by putting other elements into another crystal's structure, and relaxing or resizing it with learned potentials"}, "values": {"has_imaginary_modes": false, "highest_frequency_cm-1": 797, "optical_frequencies_at_gamma_cm-1": [87, 87, 92, 93, 93, 97, 98, 103, 118, 118, 140, 140, 145, 147, 147, 169, 169, 198, 221, 222, 222, 245, 245, 245, 289, 294, 294, 294, 330, 330, 331, 381, 381, 396, 396, 414, 420, 420, 426, 431, 431, 433, 433, 469, 540, 540, 552, 552, 568, 568, 580, 580, 580, 625, 651, 696, 797], "frequencies_at_zone_boundary_cm-1": {"q = (0, 0, 3/2)": [42, 42, 63, 63, 83, 85, 92, 103, 107, 107, 112, 112, 139, 139, 140, 143, 143, 169, 169, 169, 174, 178, 214, 214, 249, 249, 273, 277, 302, 302, 313, 332, 332, 376, 377, 377, 397, 397, 407, 419, 419, 431, 431, 433, 433, 453, 537, 537, 554, 554, 567, 567, 580, 580, 580, 586, 648, 667, 738, 797], "q = (1/2, 0, 1/2)": [72, 80, 84, 85, 85, 97, 101, 101, 103, 104, 122, 124, 132, 144, 147, 159, 169, 172, 192, 193, 210, 215, 255, 258, 262, 263, 272, 274, 288, 297, 322, 334, 335, 350, 371, 390, 400, 402, 409, 419, 420, 429, 432, 437, 454, 460, 469, 522, 537, 544, 550, 567, 574, 584, 591, 626, 627, 690, 698, 784], "q = (0, 1/2, 1)": [74, 78, 82, 87, 88, 92, 101, 103, 106, 106, 116, 123, 132, 145, 148, 157, 175, 181, 191, 208, 211, 222, 222, 234, 241, 248, 292, 304, 308, 310, 315, 326, 332, 359, 361, 362, 395, 406, 417, 419, 419, 429, 432, 441, 442, 466, 470, 523, 538, 543, 548, 568, 573, 584, 591, 631, 632, 682, 702, 781]}, "dispersion_cm-1": {"(ζ, 0, 0)": {"ζ = 0": [0, 0, 0, 87, 88, 92, 93, 93, 97, 98, 103, 118, 118, 140, 145, 147, 147, 148, 169, 184, 198, 221, 222, 245, 245, 245, 274, 289, 294, 294, 298, 330, 331, 349, 381, 381, 396, 396, 414, 420, 421, 426, 431, 433, 433, 436, 469, 540, 540, 552, 561, 568, 580, 580, 580, 625, 651, 686, 696, 797], "ζ = 3/4*": [61, 63, 75, 82, 87, 92, 101, 105, 108, 109, 110, 115, 131, 136, 145, 150, 164, 169, 177, 181, 185, 205, 233, 237, 251, 263, 273, 285, 287, 304, 315, 330, 335, 366, 369, 382, 398, 401, 401, 419, 427, 430, 432, 441, 446, 448, 487, 537, 538, 551, 554, 559, 567, 582, 601, 616, 644, 673, 712, 790], "ζ = 3/2": [74, 78, 82, 87, 88, 92, 101, 103, 106, 106, 116, 123, 132, 145, 148, 157, 175, 181, 191, 208, 211, 222, 222, 234, 241, 248, 292, 304, 308, 310, 315, 326, 332, 359, 361, 362, 395, 406, 417, 419, 419, 429, 432, 441, 442, 466, 470, 523, 538, 543, 548, 568, 573, 584, 591, 631, 632, 682, 702, 781]}, "(ζ, ζ, 0)": {"ζ = 0": [0, 0, 0, 87, 88, 92, 93, 93, 97, 98, 103, 118, 118, 140, 145, 147, 147, 148, 169, 184, 198, 221, 222, 245, 245, 245, 274, 289, 294, 294, 298, 330, 331, 349, 381, 381, 396, 396, 414, 420, 421, 426, 431, 433, 433, 436, 469, 540, 540, 552, 561, 568, 580, 580, 580, 625, 651, 686, 696, 797], "ζ = 1/3*": [75, 80, 80, 83, 83, 98, 99, 107, 110, 111, 121, 125, 129, 140, 167, 169, 179, 183, 192, 198, 202, 224, 227, 240, 253, 264, 275, 295, 307, 315, 322, 323, 330, 359, 363, 378, 394, 401, 408, 421, 431, 431, 434, 435, 448, 463, 465, 515, 544, 547, 548, 563, 564, 589, 610, 612, 628, 689, 704, 776], "ζ = 1/2": [74, 78, 82, 87, 88, 92, 101, 103, 106, 106, 116, 123, 132, 145, 148, 157, 175, 181, 191, 208, 211, 222, 222, 234, 241, 248, 292, 304, 308, 310, 315, 326, 332, 359, 361, 362, 395, 406, 417, 419, 419, 429, 432, 441, 442, 466, 470, 523, 538, 543, 548, 568, 573, 584, 591, 631, 632, 682, 702, 781]}, "(0, 0, ζ)": {"ζ = 0": [0, 0, 0, 87, 87, 93, 93, 96, 97, 98, 116, 118, 118, 140, 140, 145, 147, 147, 169, 169, 221, 221, 222, 222, 245, 245, 245, 289, 294, 294, 294, 330, 330, 381, 381, 382, 396, 396, 414, 420, 420, 431, 431, 433, 433, 441, 540, 540, 552, 552, 568, 568, 580, 580, 580, 581, 651, 660, 726, 797], "ζ = 3/4*": [24, 24, 55, 76, 76, 92, 93, 101, 101, 101, 115, 115, 123, 139, 139, 146, 146, 154, 168, 168, 199, 203, 217, 217, 248, 248, 259, 285, 298, 298, 304, 331, 331, 379, 379, 380, 396, 396, 410, 419, 419, 431, 431, 433, 433, 448, 538, 538, 553, 553, 567, 567, 580, 580, 580, 584, 649, 663, 732, 797], "ζ = 3/2": [42, 42, 63, 63, 83, 85, 92, 103, 107, 107, 112, 112, 139, 139, 140, 143, 143, 169, 169, 169, 174, 178, 214, 214, 249, 249, 273, 277, 302, 302, 313, 332, 332, 376, 377, 377, 397, 397, 407, 419, 419, 431, 431, 433, 433, 453, 537, 537, 554, 554, 567, 567, 580, 580, 580, 586, 648, 667, 738, 797]}}, "density_of_states": {"bin_width_cm-1": 40, "percent_of_modes": [0, 4, 15, 7, 8, 5, 6, 6, 5, 6, 11, 5, 1, 7, 5, 3, 1, 3, 0, 2]}, "mean_frequency_cm-1": 328, "mean_frequency_by_element_cm-1": {"Ba": 105, "Mn": 343, "Hf": 164, "O": 413}, "debye_temperature_of_the_mean_frequency_K": 630, "widest_gap_cm-1": 38, "branch_groups": [{"branches": 33, "range_cm-1": [0, 341], "kinetic_energy_percent": {"O": 40, "Ba": 36, "Mn": 15}}, {"branches": 24, "range_cm-1": [349, 651], "kinetic_energy_percent": {"O": 83, "Mn": 17}}, {"branches": 2, "range_cm-1": [660, 738], "kinetic_energy_percent": {"O": 91}}, {"branches": 1, "range_cm-1": [776, 797], "kinetic_energy_percent": {"O": 95}}], "zero_point_energy_meV_per_atom": 61.1, "vibrational_free_energy_meV_per_atom": {"50 K": 61, "100 K": 59, "200 K": 48, "298 K": 30, "600 K": -64, "1000 K": -244}, "vibrational_entropy_J_per_K_mol_atoms": {"50 K": 1.7, "100 K": 5.9, "200 K": 14.5, "298 K": 21.6, "600 K": 36.9, "1000 K": 49.1}, "isochoric_heat_capacity_J_per_K_mol_atoms": {"50 K": 3.8, "100 K": 8.8, "200 K": 16.0, "298 K": 19.7, "600 K": 23.4, "1000 K": 24.3}, "isochoric_specific_heat_at_298_K_J_per_g_K": 0.363, "mean_on_site_force_constant_N_per_m": {"Ba": 101, "Mn": 455, "Hf": 353, "O": 187}, "rms_displacement_along_one_axis_at_298_K_Å": {"Ba": 0.079, "Mn": 0.056, "Hf": 0.055, "O": 0.08}, "rms_displacement_along_one_axis_at_0_K_Å": {"Ba": 0.036, "Mn": 0.034, "Hf": 0.027, "O": 0.056}, "rms_displacement_by_axis_at_298_K_Å": {"Ba": {"c": 0.087, "perpendicular to c": 0.075}, "Mn": {"c": 0.054, "perpendicular to c": 0.057}, "Hf": {"c": 0.054, "perpendicular to c": 0.055}, "O": {"c": 0.08, "perpendicular to c": 0.08}}}, "ground_state": {"method": "r²SCAN+U", "program": "dft", "energy_above_hull_meV_per_atom": 0, "magnetic_order": "antiferromagnetic"}, "notes_on_the_results": {"notes": ["The optical frequencies at Γ are without the shift of the longitudinal modes, which takes none above the highest.", "The zone's boundary is listed only where a wave doubles the cell. The softest mode there has 42% of its kinetic energy on Ba, 28% on Hf, 19% on O and 11% on Mn, and moves the atoms mostly perpendicular to c.", "The forces are those of its calculated antiferromagnetic order at 0 K."]}, "run_times": {"this_property": ["r²SCAN+U single point, 67 runs (spin-polarised): from 25 s (40 atoms, 64 k-points) to 4.3 min (80 atoms, 32 k-points) on 16 vCPUs (AMD EPYC), summing to 2.8 h.", "PBEsol+U single point (40 atoms, 16 k-points, spin-polarised): 17 s on 4 vCPUs (AMD EPYC).", "PBEsol+U single point (40 atoms, 100 k-points, spin-polarised): 24 s on 16 vCPUs (AMD EPYC).", "PBEsol+U relaxation (40 atoms, 16 k-points, spin-polarised, 6 steps): 14 s on 16 vCPUs (AMD EPYC).", "PBEsol+U single point with band energies, 2 runs (40 atoms, 100 k-points, spin-polarised): 29 s (bands at 28 k-points) and 31 s (bands at 34 k-points) on 16 vCPUs (AMD EPYC).", "PBEsol+U DFPT permittivity and Born charges with their ground state (40 atoms, 49 k-points, further k-points of its own for the field's response, spin-polarised): 2.8 min on 16 vCPUs (AMD EPYC).", "phonopy, phonon spectrum and thermal properties from given force constants (20 atoms): 8 s on 4 vCPUs (AMD EPYC).", "phonopy, phonon density of states from given force constants (20 atoms): 4 s on 4 vCPUs (AMD EPYC).", "phonopy, phonon dispersion from given force constants (20 atoms): 1 s on 4 vCPUs (AMD EPYC).", "Together these used 45 vCPU-hours."]}}